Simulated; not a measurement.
{"formula": "GdYV2O8", "space_group": "I-4m2", "property": "relaxed structure and formation energy", "method": {"name": "r²SCAN", "program": "our DFT code", "known_error": "On oxides and halides in our tests, it missed measured formation enthalpies by 0.07 eV per atom and volumes by 1% on average. Its competing phases and elements may have used any of our builds. Put on one zero, their energies agreed within 0.13 meV per atom in nine of ten, but about one magnetic run in fifty ended in another state."}, "notes": ["A learned potential took the relaxation's first steps, and DFT finished it. No distortion of lower symmetry was looked for, except any that an order of spins or orbitals brings, so the crystal may be unstable against one.", "The hull is built from a list of measured and predicted phases of these elements, in the same method. Most of those were relaxed by a learned potential and then loosely by DFT, which in a few left the potential's cell as it was.", "In our tests the cohesive energies of 22 transition metals missed by 0.4 eV per atom on average, and a compound carries its elements' errors in proportion.", "A label such as V1 counts that element's sites, in the structure's order.", "The formation energy is relative to ferromagnetic hcp Gd, hcp Y (ferromagnetic in r²SCAN, unlike the real metal; the moments lower that metal by about 40 meV per Y atom), bcc V and O₂ molecules.", "Our list of phases has no other structure of this formula, so none was compared.", "The relaxed crystal is itself among the listed phases, one from the Materials Project.", "In a wide-gap oxide of Ti, V, Nb, Ta, Mo or W, the gap in r²SCAN is typically 0 to 15% below the measured edge of absorption, by our tests.", "r²SCAN can choose the wrong magnetic order, or give one to a crystal that really has none."], "caution": "Some of these results are doubtful; see the notes after them.", "values": {"formation_energy_eV_per_atom": -3.271, "energy_above_hull_meV_per_atom": 1, "cohesive_energy_eV_per_atom": 6.62, "band_gap_eV": 3.33, "gap_is_direct": true, "least_direct_gap_eV": 3.33, "density_g_per_cm3": 4.87, "volume_Å3_per_atom": 13.53, "magnetic_order": "ferromagnetic", "kind_of_order_is_decided_in_this_method": false, "net_moment_μB_per_formula_unit": 7.0, "dimensions_of_bonding": 3, "is_polar": false, "nearest_neighbours_Å": {"V–O": 1.71, "Y–O": 2.32, "Gd–O": 2.33}, "neighbours": {"Gd": "8 O (4 at 2.33 and 4 at 2.46 Å)", "Y": "8 O (4 at 2.32 and 4 at 2.44 Å) [distorted YO₈ triangular dodecahedron]", "V1": "4 O at 1.71 Å [VO₄ tetrahedron, angles 101 to 114°]", "V2": "4 O at 1.71 Å [VO₄ tetrahedron, angles 100 to 115°]", "O1": "1 V at 1.71 Å, 1 Y at 2.32 Å and 1 Gd at 2.46 Å", "O2": "1 V at 1.71 Å, 1 Gd at 2.33 Å and 1 Y at 2.44 Å"}, "shortest_distances_of_other_pairs_Å": {"Gd–V": 3.16, "Y–V": 3.16, "Gd–Y": 3.92, "V–V": 3.92}, "lowest_mixture_of_other_formulas": [{"formula": "GdVO4", "space_group": "I4_1/amd", "share_of_atoms": 0.5, "formation_energy_eV_per_atom": -3.251, "structure_is_from": "the Materials Project"}, {"formula": "YVO4", "space_group": "I4_1/amd", "share_of_atoms": 0.5, "formation_energy_eV_per_atom": -3.294, "structure_is_from": "the Materials Project"}], "energy_above_that_mixture_meV_per_atom": 1}, "structure": {"cell": {"a": 7.173, "c": 6.311}, "sites": [["Gd", "2a", 0, 0, 0], ["Y", "2c", 0, 0.5, 0.25], ["V", "2b", 0, 0, 0.5], ["V", "2d", 0, 0.5, 0.75], ["O", "8i", 0.1843, 0, 0.6713], ["O", "8i", 0.318, 0, 0.0759]], "relaxed_in": "r²SCAN", "before_relaxation": {"source": "a calculated one from the Materials Project", "space_group": "I-4m2", "cell": {"a": 7.265, "c": 6.382}, "sites": [["Gd", "2a", 0, 0, 0], ["Y", "2c", 0, 0.5, 0.25], ["V", "2b", 0, 0, 0.5], ["V", "2d", 0, 0.5, 0.75], ["O", "8i", 0.1846, 0, 0.6734], ["O", "8i", 0.3175, 0, 0.0731]]}}, "repeats": [{"of": "relaxation and ground state", "report": ["VASP relaxed GdYV₂O₈ again in r²SCAN, from our DFT code's structure but with its own starting spins, with VASP's own PAW files and energies of the elements. Our DFT code's values are in brackets.", "It has space group I-4m2, with a = 7.172 Å (7.173 Å), c = 6.313 Å (6.311 Å), and no atom shifted by more than 0.001 Å within the cell.", "Formation energy: −3.282 eV per atom (−3.271).", "Volume: 13.53 Å³ per atom (13.53).", "Gap: 3.32 eV (3.33).", "Net moment: 7.00 μB per formula unit (7.00).", "Largest site moment: 6.88 μB (6.87).", "Magnetism: undecided, since the lowest states are too close to rank with confidence. One has opposed spins and no net moment, and the results here are for another, which is ferromagnetic, with a net moment of 7.00 μB per formula unit (μ₀M = 0.502 T). The moments within atomic spheres, whose radii are about 0.4 of each atom's shortest bond and so grow with it, are Gd 6.88 μB.", "No state is clearly lower than this one, of those found from six collinear starts. On the structure relaxed from parallel spins, rougher runs with fewer k-points give the states these energies in meV per Gd, by the share of Gd–Gd pairs that are opposed: half at 5.97 Å, all at 6.31 Å and all at 7.17 Å, −5.0; parallel, 0; half at 5.97 Å, all at 6.31 Å and half at 7.17 Å, +1.4; all at 5.97 Å, none at 6.31 Å and none at 7.17 Å, +1.8. With the full k-points, and relaxed only where that promised a gain, the best other state lies 0.5 meV per Gd lower. That is within these runs' error, and here parallel spins are shown. The list leaves out further states, from +2.4 up."], "run_times": {"this_calculation": ["The learned potential PET-OMat, finite-difference Hessian to precondition DFT's relaxation (12 atoms): 12 s on 4 vCPUs (AMD EPYC)."]}}], "notes_on_the_results": {"notes": ["The lowest orders that were compared lie within 1 meV per magnetic atom of each other, so in this method the crystal would order only below about 10 K, if at all, unless other pairs of spins couple more strongly.", "Through its 8 O, Gd shares edges with 4 Y and 2 V, and corners with 4 V. Through its 8 O, Y shares edges with 4 Gd and 2 V, and corners with 4 V. Through its 4 O, V1 shares edges with 2 Gd, and corners with 4 Y. Through its 4 O, V2 shares edges with 2 Y, and corners with 4 Gd.", "The magnetic order is undecided, since the lowest states are too close to rank with confidence.", "The band gap is direct, at Γ. Both edges of the gap belong to the majority spin."]}, "run_times": {"relaxation_and_ground_state": ["Our DFT code, r²SCAN single point, 6 runs (spin-polarised): from 13 s (12 atoms, 4×4×4 k-mesh) to 40 s (12 atoms, 256 k-points) on 4 vCPUs (Intel Xeon), summing to 2.7 min.", "Our DFT code, r²SCAN single point, 3 runs (spin-polarised): from 10 s (48 atoms, 16 k-points, light settings) to 70 s (24 atoms, 128 k-points) on 16 vCPUs, summing to 2.1 min.", "Our DFT code, r²SCAN relaxation (12 atoms, 4×4×4 k-mesh, spin-polarised, 6 steps): 38 s on 4 vCPUs (Intel Xeon).", "Our DFT code, r²SCAN single point with band energies (12 atoms, 256 k-points, bands at 60 k-points, spin-polarised): 17 s on 16 vCPUs (Intel Xeon).", "Our DFT code, r²SCAN single point with band energies (12 atoms, 256 k-points, bands at 4 k-points, spin-polarised): 34 s on 4 vCPUs (Intel Xeon).", "Together these used 54 vCPU-minutes."]}}